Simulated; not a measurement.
{"formula": "ZnP2", "space_group": "P2_1/c", "property": "point defect", "of": {"defect": "N on P's site", "site": ["P", "4e", 0.0766, 0.744, 0.8948]}, "method": {"name": "HSE06 supercell at one k-point, with the atoms relaxed from where r²SCAN left them after a search in PBEsol, and corrected for its size, with r²SCAN's changes of energy in a larger supercell of 96 atoms", "program": "VASP 6.6.1, with our DFT code for the band gap and the permittivities, and pydefect 0.10.1 for the correction", "known_error": "This sort of defect wasn't checked systematically, but donors' levels deeper than 0.1 eV were 0.3 eV from measured ones on average, and anion vacancies' 0.5 eV; those tests had no larger supercell and no relaxation in the hybrid."}, "notes": ["An electron that might trap itself beside it wasn't sought. Only the nearest neighbours are listed, so longer bonds may be left out. An element's sites are numbered in the order in which the structure lists them."], "caution": "Some of these results are doubtful; see the notes after them.", "structure": {"cell": {"a": 8.811, "b": 7.264, "c": 7.533, "beta": 102.34}, "sites": [["Zn", "4e", 0.082, 0.2471, 0.3945], ["Zn", "4e", 0.3923, 0.5962, 0.2243], ["P", "4e", 0.0766, 0.744, 0.8948], ["P", "4e", 0.2351, 0.5191, 0.44], ["P", "4e", 0.242, 0.5157, 0.9282], ["P", "4e", 0.3756, 0.573, 0.7165]], "relaxed_in": "r²SCAN", "starting_structure": "a calculated one from the Materials Project"}, "values": {"host_band_gap_eV": 1.44, "stable_charges": [0], "further_charges_may_be_stable": true, "transition_levels": []}, "ground_state": {"method": "r²SCAN", "program": "our DFT code", "energy_above_hull_meV_per_atom": 0, "magnetic_order": "none"}, "notes_on_the_results": {"notes": ["Charges from +2 to −2 were calculated, in a supercell of 48 atoms whose images lie 10.3 Å apart. There, at one mean-value k-point, away from Γ, VASP relaxed 75 defect structures with PBEsol, and then, with r²SCAN, the best at each charge that the defect held. A relaxation stops, often at its first step in the second functional, once it is predicted to gain under 4 meV more in the first or 8 meV in the second, and that gain is counted. One that runs out of steps may have up to 50 meV left. The size correction (after Kumagai and Oba) uses a static permittivity of 9.7 to 10.9 by axis. Each of three sites of P had its own search through the charges. The numbers here are for the site P1, on which the defect costs least in r²SCAN, to within 0.1 eV, in mid-gap. Of the four sites that P has, only three were calculated.", "VASP then relaxed the perfect cell and five of the defect's structures in HSE06, on the same lattice. The perfect cell's atoms moved by up to 0.02 Å, which gained 0.05 eV, and the defect's structures were given the same moves beforehand. The valence-band top is the perfect cell's highest level, moved by r²SCAN's step from its k-point to the true top. The gap of 1.44 eV is HSE06's by our DFT code on r²SCAN's structure, less the 0.01 eV by which relaxing narrowed it at the cell's k-point.", "A carrier is widely spread in the hybrid. In so small a cell its exchange with itself and the size correction then make its level too deep, so that isn't settled.", "A charge of +1 isn't counted, since its last carriers are probably the band's own, which only so small a cell holds near the defect.", "With r²SCAN, VASP also relaxed the states that are stable or nearly so in a larger supercell, of 96 atoms whose images lie 12.6 Å apart, and corrected them likewise. That changed their energies by −0.14 eV at +1 and −0.02 eV at 0. HSE06 wasn't run in that cell, and its energies at those charges are given the same changes.", "As the Fermi level rises through the gap, the defect's charge seems to go from +1 to 0. (+1/0) isn't settled, and came out 0.08 eV above the valence-band top and 1.36 eV below the conduction-band bottom. No negative state was found to be stable in the gap.", "Counting from the valence-band top, the study from r²SCAN's energies, in HSE06's gap of 1.45 eV on r²SCAN's structure, has no level in the gap.", "At a charge of 0, it has 2 P at 1.78 Å and 2 Zn at 2.14 Å, where P had 2 P at 2.18 Å and 2 Zn at 2.33 Å. At a charge of +1, with one unpaired electron and 52% of the atoms' spin on four P, it has 2 P at 1.78 Å and 2 Zn at 2.13 Å, where P had 2 P at 2.18 Å and 2 Zn at 2.33 Å.", "The defect's own relaxation in HSE06 gained 0.02 eV at +2, 0.01 eV at +1, 0.00 eV at 0, 0.02 eV at −1 and 0.02 eV at −2. At a charge of +1 a carrier has a wide orbital, which in so small a cell gains up to 0.14 eV too much by exchange with itself, so it may be bound that much less.", "The levels on the other sites are only for information, and are from r²SCAN's energies in the first supercell, counted from HSE06's valence-band top. On P3 it costs 0.57 eV more in mid-gap, and has no level in the gap. On P4 it costs 0.73 eV more in mid-gap, and has no level in the gap.", "Another form of this crystal is 1 meV per atom lower, so this one may be unstable to a distortion that this supercell can't hold.", "The remaining notes are on the crystal's structure and ground state.", "At its size, the gap in r²SCAN is typically 20 to 40% too narrow, by our tests, and can be under half the real one."]}, "run_times": {"this_property": ["Our DFT code, r²SCAN single point (24 atoms, 24 k-points): 12 s on 4 vCPUs (AMD EPYC).", "Our DFT code, HSE06 single point with band energies (24 atoms, 36 k-points, bands at 2 k-points): 2.0 min on 32 vCPUs (AMD EPYC).", "Our DFT code, r²SCAN single point with band energies (24 atoms, 40 k-points, bands at 4 k-points): 10 s on 16 vCPUs (AMD EPYC).", "Our DFT code, r²SCAN DFPT Γ-point phonons, permittivity and Born charges with their ground state (24 atoms, 54 k-points, 250-point k-mesh for the density and further k-points of its own for the field's response): 8.6 min on 16 vCPUs (AMD EPYC).", "pydefect, finite-size charge corrections, 85 runs: 2 to 4 s each on 4 vCPUs (AMD EPYC), summing to 3.2 min.", "Its runs, timed or not, include those on the perfect crystal, and the semilocal search for the defect's structures."]}}